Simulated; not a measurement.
{"formula": "UCoAs2", "space_group": "P4/nmm", "property": "electric field gradients and quadrupole couplings", "method": {"name": "r²SCAN", "program": "dft", "known_error": "In our tests on 74 crystals, none a known magnet or with a U, 83 quadrupole couplings lay typically 10% from the measured ones, but small ones can be far off, and in four salts with nearly degenerate d orbitals Fe's Mössbauer splittings were mostly 1.6 to 3 times too large."}, "notes": ["The gradients are for atoms at rest. Vzz is the tensor's principal value of largest size. A coupling is the size of eQVzz/h, for the isotope's tabulated quadrupole moment Q (Stone, IAEA, INDC(NDS)-0833, 2021). A site's number counts its element's sites in the structure's order.", "Spin–orbit coupling is left out, which can move the gradients at and beside U. In our tests it moved some heavy elements' by next to nothing, and Bi's in Bi₂Se₃ by over half.", "The gradients are those of the magnetic state, whose order, uneven filling of the orbitals or slight distortion can give a site a gradient or an asymmetry that the structure's symmetry forbids. Where it makes a site's atoms differ, the largest is given. An NQR line leaves out the hyperfine field of that order, which would split it.", "The remaining notes are on the crystal's structure and ground state.", "A partly filled 5f shell has several states in r²SCAN, and a calculation can end in one that is up to 0.1 eV per atom above the lowest, with another gap and another ranking of the magnetic orders. In our tests, r²SCAN's volumes for metals with moments on uranium ran from 4% too small to 7% too large.", "DFT can miss strong correlation in the 5f bands of uranium, so the real states at the Fermi level may be quite different.", "r²SCAN can give a metal moments that are too large, or that the real one lacks, and can choose the wrong order."], "caution": "Some of these results are doubtful; see the notes after them.", "structure": {"origin_choice": 2, "cell": {"a": 4.016, "c": 8.989}, "sites": [["U", "2c", 0.25, 0.25, 0.2484], ["Co", "2a", 0.75, 0.25, 0], ["As", "2b", 0.75, 0.25, 0.5], ["As", "2c", 0.25, 0.25, 0.8518]], "relaxed_in": "r²SCAN", "starting_structure": "a measured one from the Crystallography Open Database"}, "values": {"sites": {"U": {"Vzz_1e21_V_per_m2": null}, "Co": {"Vzz_1e21_V_per_m2": -0.17, "asymmetry": 0.0, "isotope": "59Co", "quadrupole_coupling_size_MHz": 1.75, "highest_NQR_line_MHz": 0.375}, "As1": {"Vzz_1e21_V_per_m2": -24.8, "asymmetry": 0.0, "Vzz_axis": "along c", "isotope": "75As", "quadrupole_coupling_size_MHz": 186, "highest_NQR_line_MHz": 93.1}, "As2": {"Vzz_1e21_V_per_m2": 3.18, "asymmetry": 0.0, "Vzz_axis": "along c", "isotope": "75As", "quadrupole_coupling_size_MHz": 23.9, "highest_NQR_line_MHz": 11.9}}}, "ground_state": {"method": "r²SCAN", "program": "dft", "energy_above_hull_meV_per_atom": 0, "magnetic_order": "ferrimagnetic", "kind_of_order_is_decided_in_this_method": false}, "notes_on_the_results": {"notes": ["In 10²¹ V/m², Vzz comes out as −8.75 (asymmetry 0.00) at U. That isn't given as a value, since the f shell may be partly filled, and this calculation can't be relied on for which of its orbitals are filled.", "By Löwdin's projections, As1's p orbital along the axis of Vzz holds 1.30 electrons, and the two across it 1.01 each on average; As2's p orbital along the axis of Vzz holds 1.24 electrons, and the two across it 1.24 each on average. These counts move charge from anions to cations, so they compare only between sites with like neighbours, and to about 0.03 electron. In our tests such counts followed large changes of a gradient, but not always those of about 10%.", "At Co, a coarser mesh of k-points may change the gradient by up to a quarter, or by 0.04 × 10²¹ V/m² where it is small.", "The remaining notes are on the crystal's structure and ground state.", "The ground state's moments on uranium are the spins alone, without the orbital moments that spin–orbit coupling brings. The real moments on uranium, and their order, may be quite different, and in many such metals they vanish.", "The magnetic order is undecided, since the lowest states are too close to rank with confidence."]}, "run_times": {"this_property": ["r²SCAN single point with electric field gradients, 2 runs (8 atoms, spin-polarised): 36 s (1,210 k-points) and 69 s (2,700 k-points) on 16 vCPUs (AMD EPYC).", "r²SCAN single point (8 atoms, 648 k-points, spin-polarised): 84 s on 4 vCPUs (AMD EPYC).", "Together these used 34 vCPU-minutes."]}}